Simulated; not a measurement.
{"material": "amorphous Ga₇₉Si₂₁ oxide", "family": "amorphous oxide semiconductors", "design": {"base": "Ga", "second": "Si", "second_percent": 21, "third": null, "third_percent": 0, "fourth": null, "fourth_percent": 0}, "nominal_atomic_percent": {"Ga": 30.33, "O": 61.61, "Si": 8.06}, "method": "One cell of this glass, which learned potentials quenched from the melt and DFT then relaxed. One cell's values scatter about the glass's. Springs kept the hot anions from pairing. So fast a quench leaves more disorder than a real glass has, and the composition may really crystallise or unmix. VASP then calculated the cells in r²SCAN+rVV10 at one k-point, without spin. A learned potential proposes how the ions follow a strain or a field, and directions in which it slides are pinned. That can leave one cell's modulus a fifth too high. The moduli are Voigt's averages, an upper bound. Neighbours are counted within 1.32 times the cation's usual distance to its three nearest anions, and their means are over the cations. The mean bond length averages each kind of bond's median. The formation energy is from the elements' crystals and molecules, with no correction. The electrons' responses are plain r²SCAN's. The spectrum is of independent electrons on a finer mesh, with the empty bands raised by HSE06's shift. Tauc's line is fitted where α is 30,000 to 200,000 per cm, and no gap is given where it ends well below the cells' lowest transitions. The index is at 633 nm, from ε∞ in a finite field, with that spectrum's dispersion.", "check_against_measurements": {"summary": "Against measurements on dense films and bulk glasses of oxides and oxynitrides, this method's mean error, and its root-mean-square error in a change, were: density 1% low and 5% (45 cases); Young's modulus 18% low and 21% (29 cases); index 1% high and 3% (34 cases); dielectric constant κ 3% low and 37% (76 cases); Tauc gap 13% low and 23% (31 cases, and 1 with no value). Over amorphous materials of all sorts, they were 1% high and 2% for 50 bond lengths, and 1% high and 13% for 53 coordination numbers. No formation energy or thermal conductivity was compared.", "properties": {"density": {"bar": "met", "least_change_taken_as_resolved": "12%"}, "Young's modulus": {"bar": "missed, with an error in a change of 21% (23% among films), against a bar of 11% and 64% for predicting no change", "least_change_taken_as_resolved": "26%"}, "refractive index": {"bar": "missed, with an error in a change of 4.1% among films, against a bar of 3.5% and 19% for predicting no change", "least_change_taken_as_resolved": "7%"}, "dielectric constant κ": {"bar": "missed, with an error in a change of 37% (45% among films), against a bar of 15% and 90% for predicting no change", "least_change_taken_as_resolved": "57%"}, "mean bond length": {"bar": "missed, with an error in a change of 2.7% among films, against a bar of 2% and 22% for predicting no change", "least_change_taken_as_resolved": "4%"}, "mean coordination number": {"bar": "missed, with an error in a change of 13% (15% among films), against a bar of 10% and 69% for predicting no change", "least_change_taken_as_resolved": "17%"}}}, "atoms_in_the_cell": {"Ga": 30, "O": 61, "Si": 8}, "density_g_per_cm3": 4.579, "youngs_modulus_gpa": 119.065, "mean_coordination": 4.579, "mean_bond_length_angstrom": 1.851, "formation_energy_ev_per_atom": -2.21, "static_dielectric_constant": 9.79, "refractive_index": 1.79, "bulk_modulus_gpa": 93.872, "shear_modulus_gpa": 46.199, "electronic_dielectric_constant": 3.131, "hse06_gap_between_levels_at_gamma_ev": 4.095, "failures": [], "structure_from_the_learned_potential": {"cubic_cell_side_angstrom": 10.635, "positions_angstrom": {"Ga": [[2.731, 10.272, 0.572], [9.01, 0.373, 0.029], [1.574, 2.312, 9.59], [1.969, 4.134, 1.444], [6.084, 9.794, 10.58], [5.377, 6.161, 7.117], [5.265, 8.947, 2.959], [0.755, 4.381, 3.922], [0.446, 8.627, 9.344], [8.558, 8.566, 5.364], [3.003, 2.909, 5.549], [5.911, 0.684, 4.554], [8.25, 4.111, 3.251], [10.159, 6.158, 1.324], [6.563, 1.604, 1.757], [6.566, 4.324, 9.115], [9.594, 3.723, 0.231], [6.941, 1.65, 7.309], [0.518, 0.093, 5.011], [7.958, 8.665, 2.315], [9.663, 0.063, 7.63], [0.137, 7.271, 6.14], [4.492, 1.842, 9.674], [8.975, 1.777, 4.557], [2.916, 5.783, 5.464], [3.317, 0.278, 5.373], [8.384, 5.091, 6.402], [0.274, 5.614, 8.76], [4.204, 8.356, 5.943], [0.59, 1.372, 1.926]], "O": [[9.768, 9.94, 9.386], [2.13, 10.044, 4.214], [9.687, 3.653, 4.424], [5.732, 4.605, 2.753], [0.864, 3.717, 0.013], [1.326, 2.887, 2.689], [7.022, 5.47, 7.642], [9.238, 9.749, 1.467], [10.271, 0.828, 3.511], [9.92, 4.581, 7.57], [4.973, 5.453, 5.305], [5.712, 0.332, 2.781], [8.168, 3.202, 6.826], [4.493, 0.108, 10.503], [4.821, 9.704, 4.743], [2.232, 9.368, 9.507], [3.272, 3.28, 9.488], [6.346, 8.713, 1.421], [1.006, 10.142, 1.457], [7.203, 0.629, 0.297], [1.897, 1.444, 5.664], [5.849, 2.582, 8.588], [3.048, 4.121, 6.924], [4.749, 5.217, 8.599], [8.228, 9.355, 7.04], [7.587, 9.235, 4.009], [3.326, 9.761, 6.896], [1.036, 5.908, 5.37], [9.393, 7.53, 2.309], [5.804, 7.207, 3.507], [9.851, 5.622, 10.238], [8.5, 1.345, 8.338], [3.148, 7.642, 4.414], [6.219, 4.901, 0.179], [5.253, 2.637, 0.936], [5.92, 8.053, 6.783], [8.969, 6.802, 5.879], [3.632, 4.756, 1.198], [5.965, 0.047, 7.425], [0.847, 10.085, 7.498], [8.395, 3.55, 9.444], [7.404, 5.166, 4.522], [7.31, 1.307, 5.435], [0.997, 8.141, 2.887], [9.84, 0.925, 6.001], [7.713, 2.352, 3.002], [2.133, 1.413, 0.518], [0.914, 5.438, 2.34], [8.95, 4.673, 1.709], [2.064, 5.525, 8.923], [6.7, 8.838, 9.202], [3.482, 9.074, 2.151], [2.617, 4.259, 4.374], [0.361, 7.872, 0.393], [0.238, 7.361, 8.02], [0.103, 2.312, 8.467], [2.823, 1.111, 8.533], [3.586, 6.885, 6.845], [4.464, 1.732, 5.213], [9.792, 1.851, 0.752], [10.412, 8.914, 5.315]], "Si": [[6.689, 9.259, 7.655], [3.263, 4.582, 8.485], [5.908, 5.686, 3.983], [9.273, 3.001, 8.102], [2.415, 8.657, 3.373], [2.326, 10.278, 8.101], [0.005, 8.791, 1.72], [5.163, 4.297, 1.224]]}}, "structure_relaxed_by_dft": {"cubic_cell_side_angstrom": 10.609, "positions_angstrom": {"Ga": [[2.725, 10.242, 0.582], [8.976, 0.384, 0.001], [1.575, 2.314, 9.564], [1.966, 4.135, 1.443], [6.058, 9.752, 10.534], [5.378, 6.153, 7.107], [5.229, 8.918, 2.932], [0.754, 4.38, 3.922], [0.455, 8.578, 9.325], [8.531, 8.556, 5.334], [3.034, 2.916, 5.528], [5.931, 0.65, 4.521], [8.217, 4.087, 3.242], [10.128, 6.151, 1.312], [6.529, 1.594, 1.737], [6.562, 4.329, 9.097], [9.563, 3.72, 0.228], [6.91, 1.647, 7.292], [0.535, 0.103, 5.014], [7.915, 8.649, 2.302], [9.649, 0.054, 7.615], [0.132, 7.26, 6.112], [4.478, 1.844, 9.659], [8.962, 1.771, 4.557], [2.912, 5.778, 5.447], [3.338, 0.288, 5.367], [8.372, 5.062, 6.363], [0.27, 5.586, 8.731], [4.199, 8.336, 5.936], [0.582, 1.368, 1.922]], "O": [[9.762, 9.9, 9.366], [2.143, 10.015, 4.212], [9.652, 3.648, 4.433], [5.724, 4.586, 2.755], [0.858, 3.729, 0.004], [1.307, 2.89, 2.691], [7.03, 5.464, 7.623], [9.199, 9.734, 1.458], [10.246, 0.819, 3.504], [9.906, 4.54, 7.533], [4.966, 5.436, 5.306], [5.661, 0.322, 2.747], [8.131, 3.177, 6.81], [4.474, 0.1, 10.478], [4.814, 9.671, 4.725], [2.23, 9.342, 9.492], [3.263, 3.29, 9.476], [6.309, 8.665, 1.398], [0.995, 10.113, 1.446], [7.165, 0.624, 0.273], [1.91, 1.457, 5.652], [5.828, 2.585, 8.565], [3.041, 4.128, 6.914], [4.75, 5.218, 8.596], [8.22, 9.337, 7.024], [7.549, 9.263, 3.993], [3.34, 9.737, 6.892], [1.023, 5.879, 5.346], [9.348, 7.513, 2.313], [5.805, 7.194, 3.509], [9.792, 5.621, 10.193], [8.467, 1.325, 8.341], [3.137, 7.6, 4.402], [6.224, 4.904, 0.195], [5.218, 2.639, 0.923], [5.931, 8.025, 6.743], [8.942, 6.79, 5.842], [3.625, 4.777, 1.197], [5.941, 0.033, 7.421], [0.864, 10.055, 7.461], [8.364, 3.536, 9.418], [7.385, 5.142, 4.526], [7.314, 1.271, 5.43], [0.964, 8.131, 2.905], [9.84, 0.955, 6.01], [7.678, 2.328, 2.996], [2.13, 1.419, 0.531], [0.911, 5.442, 2.337], [8.921, 4.665, 1.709], [2.064, 5.538, 8.917], [6.685, 8.772, 9.174], [3.453, 9.039, 2.141], [2.642, 4.259, 4.34], [0.36, 7.834, 0.409], [0.234, 7.335, 7.987], [0.096, 2.28, 8.456], [2.826, 1.114, 8.518], [3.571, 6.873, 6.845], [4.502, 1.741, 5.208], [9.758, 1.855, 0.75], [10.387, 8.911, 5.296]], "Si": [[6.684, 9.224, 7.634], [3.259, 4.592, 8.476], [5.897, 5.669, 3.983], [9.243, 2.973, 8.081], [2.394, 8.623, 3.371], [2.333, 10.251, 8.087], [10.594, 8.774, 1.724], [5.151, 4.3, 1.221]]}}, "run_times": ["melt and quench on the learned potential PET-MAD-S 1.6, 6 runs (99 atoms): 1,923 to 4,540 s each on 16 vCPUs (AMD EPYC, Intel Xeon).", "r²SCAN+rVV10 relaxation in VASP, 6 runs (99 atoms): 463 to 1,542 s each on 16 vCPUs (AMD EPYC, Intel Xeon).", "r²SCAN response to a field in VASP, 4 runs (99 atoms): 1,075 to 2,278 s each on 16 vCPUs (AMD EPYC, Intel Xeon).", "r²SCAN+rVV10 force constants in VASP, 4 runs (99 atoms): 901 to 1,079 s each on 16 vCPUs (Intel Xeon).", "r²SCAN+rVV10 elastic constants in VASP, 6 runs (99 atoms): 1,430 to 2,176 s each on 16 vCPUs (AMD EPYC, Intel Xeon).", "HSE06 levels in VASP, 4 runs (99 atoms): 195 to 377 s each on 16 vCPUs (AMD EPYC, Intel Xeon).", "r²SCAN optical spectrum in VASP, 4 runs (99 atoms): 1,307 to 2,026 s each on 16 vCPUs (AMD EPYC, Intel Xeon)."]}